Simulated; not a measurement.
{"formula": "Ca5Ga2Bi", "space_group": "I4/mcm", "property": "relaxed structure and formation energy", "method": {"name": "r²SCAN", "program": "our DFT code", "known_error": "On alloys and other crystals with few anions or none in our tests, it missed measured formation enthalpies by 0.05 eV per atom and volumes by 1.5% on average. Its competing phases and elements may have used any of our builds. Put on one zero, their energies agreed within 0.13 meV per atom in nine of ten, but about one magnetic run in fifty ended in another state."}, "notes": ["A learned potential took the relaxation's first steps, and DFT finished it. No distortion of lower symmetry was looked for, except any that an order of spins or orbitals brings, so the crystal may be unstable against one.", "The values with spin–orbit coupling rest on a further run, with no atom moved and the spins started along c. All the others leave it out. In our tests on six compounds, our DFT code and VASP differed by 0.01 eV per atom on average in the coupling's effect on the formation energy.", "The hull is built from a list of measured and predicted phases of these elements, in the same method. Most of those were relaxed by a learned potential and then loosely by DFT, which in a few left the potential's cell as it was.", "Without spin–orbit coupling, which lowers free atoms of Tl, Pb, Bi and Po, the cohesive energy is too high.", "The states at the Fermi level are averaged over about 0.1 eV.", "A label such as Ca1 counts that element's sites, in the structure's order.", "The formation energy is relative to fcc Ca, α-Ga and rhombohedral Bi.", "Our list of phases has no other structure of this formula, so none was compared."], "caution": "Some of these results are doubtful; see the notes after them.", "values": {"formation_energy_eV_per_atom": -0.644, "energy_above_hull_meV_per_atom": 0, "cohesive_energy_eV_per_atom": 2.94, "band_gap_eV": 0.0, "states_at_fermi_level_per_eV_per_atom": 0.44, "unenhanced_sommerfeld_coefficient_mJ_per_K2_per_mol_of_atoms": 1.04, "density_g_per_cm3": 3.79, "volume_Å3_per_atom": 30.05, "magnetic_order": "ferromagnetic", "kind_of_order_is_decided_in_this_method": false, "net_moment_μB_per_formula_unit": 1.87, "formation_energy_with_spin_orbit_eV_per_atom": -0.634, "band_gap_with_spin_orbit_eV": 0.0, "states_at_fermi_level_with_spin_orbit_per_eV_per_atom": 0.48, "dimensions_of_bonding": 3, "is_polar": false, "nearest_neighbours_Å": {"Ga–Ga": 2.59, "Ca–Ga": 3.1, "Ca–Bi": 3.43}, "neighbours": {"Ca1": "4 Ga at 3.27 Å, 8 Ca at 3.59 Å and 2 Bi at 3.66 Å", "Ca2": "3 Ga (2 at 3.10 and 1 at 3.14 Å), 2 Bi at 3.43 Å and 5 Ca at 3.59 to 4.01 Å", "Ga": "1 Ga at 2.59 Å and 8 Ca (4 at 3.10, 2 at 3.14 and 2 at 3.27 Å)", "Bi": "10 Ca (8 at 3.43 and 2 at 3.66 Å)"}, "lowest_mixture_of_other_formulas": [{"formula": "Ca8Ga7", "space_group": "P2_13", "share_of_atoms": 0.336, "formation_energy_eV_per_atom": -0.519, "structure_is_by_analogy": true}, {"formula": "Ca5Bi3", "space_group": "Pnma", "share_of_atoms": 0.333, "formation_energy_eV_per_atom": -1.042, "structure_is_from": "the Materials Project"}, {"formula": "Ca28Ga11", "space_group": "Imm2", "share_of_atoms": 0.331, "formation_energy_eV_per_atom": -0.362, "structure_is_from": "the Materials Project"}], "energy_above_that_mixture_meV_per_atom": -3}, "structure": {"cell": {"a": 8.106, "c": 14.635}, "sites": [["Ca", "4c", 0, 0, 0], ["Ca", "16l", 0.1749, 0.6749, 0.1356], ["Ga", "8h", 0.387, 0.887, 0], ["Bi", "4a", 0, 0, 0.25]], "relaxed_in": "r²SCAN", "before_relaxation": {"source": "a calculated one from the Alexandria database", "space_group": "I4/mcm", "cell": {"a": 8.142, "c": 14.707}, "sites": [["Ca", "4c", 0, 0, 0], ["Ca", "16l", 0.1727, 0.6727, 0.1369], ["Ga", "8h", 0.3847, 0.8847, 0], ["Bi", "4a", 0, 0, 0.25]]}}, "notes_on_the_results": {"notes": ["The relaxed crystal is itself among the listed phases, one from Alexandria.", "The magnetic order is undecided, since a rougher run with opposed spins, which are slight within the atomic spheres, ended near or below parallel spins and wasn't followed up. DFT often gives a metal weak moments that the real one lacks, so this one's may not be real."]}, "run_times": {"relaxation_and_ground_state": ["The learned potential PET-MAD, first guess at the structure, which DFT may not use (16 atoms): 16 s on 4 vCPUs (AMD EPYC).", "Our DFT code, r²SCAN single point, 6 runs (16 atoms): from 13 s (75 k-points, light settings) to 41 s (72 k-points, spin-polarised, light settings) on 4 vCPUs (AMD EPYC), summing to 3.1 min.", "Our DFT code, r²SCAN single point, 7 runs (spin-polarised): from 14 s (16 atoms, 108 k-points, light settings) to 43 s (32 atoms, 54 k-points, light settings) on 16 vCPUs (AMD EPYC), summing to 2.9 min.", "Our DFT code, r²SCAN relaxation, 2 runs (16 atoms, spin-polarised): 25 s (75 k-points, 5 steps) and 32 s (200 k-points, 4 steps) on 16 vCPUs (AMD EPYC).", "Our DFT code, r²SCAN single point with band energies (16 atoms, 200 k-points, bands at 61 k-points, spin-polarised): 39 s on 16 vCPUs (AMD EPYC).", "Our DFT code, r²SCAN single point with density of states (16 atoms, 75 k-points, 600-point k-mesh for the density of states, spin-polarised): 40 s on 16 vCPUs (AMD EPYC).", "Our DFT code, r²SCAN+SOC single point with density of states (16 atoms, 75 k-points, 600-point k-mesh for the density of states): 88 s on 16 vCPUs (AMD EPYC).", "Together these used 2.0 vCPU-hours."]}}